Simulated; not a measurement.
{"formula": "Ni5Ir4Si4", "space_group": "I4/m", "property": "Bader charges", "method": {"name": "r²SCAN, with Bader's analysis of the density", "program": "our DFT code", "known_error": "In our tests on over 100 crystals, our DFT code's and VASP's mean charges of an element differed by 0.01 e in the median, and by about 0.3 e at most, in perchlorates, where our DFT code's match a calculation with all the electrons."}, "notes": ["Sites are numbered by element in the order of the structure's list, and are given only where an element's atoms differ by 0.05 e or more.", "A Bader charge is not an oxidation state: in a salt it's usually smaller, and in an alloy it also counts how the atoms share the space.", "Our own script averages the atoms' charges, and gives any maximum of the density on a bond between two like atoms of a non-metal or metalloid to those atoms.", "Electrons between the atoms, as in an electride, count as an atom's unless the density has a maximum there.", "The values leave out spin–orbit coupling."], "values": {"mean_charges_e": {"Ni": -0.09, "Ir": -1.13, "Si": 1.24}, "charges_of_unlike_sites_e": {"Ni1": -0.38, "Ni2": -0.01}, "mean_basin_volumes_Å3": {"Ni": 10.5, "Ir": 17.5, "Si": 8.3}}, "structure": {"cell": {"a": 8.965, "c": 3.87}, "sites": [["Ni", "2a", 0, 0, 0], ["Ni", "8h", 0.327, 0.4114, 0], ["Ir", "8h", 0.113, 0.6225, 0], ["Si", "8h", 0.1225, 0.2298, 0]], "relaxed_in": "r²SCAN", "starting_structure": "a calculated one from the Alexandria database"}, "ground_state": {"method": "r²SCAN", "program": "our DFT code", "energy_above_hull_meV_per_atom": 95, "magnetic_order": "none"}, "run_times": {"this_property": ["Our DFT code, r²SCAN single point with Bader charges (13 atoms, 648 k-points): 28 s on 16 vCPUs (Intel Xeon)."]}}